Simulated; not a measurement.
{"formula": "Ca3LaCr2Ti2O12", "space_group": "P1", "property": "Bader charges", "method": {"name": "r²SCAN+U (U = 1 eV on Cr and 1.4 eV on Ti), with Bader's analysis of the density", "program": "our DFT code", "known_error": "In our tests on over 100 crystals, our DFT code's and VASP's mean charges of an element differed by 0.01 e in the median, and by about 0.3 e at most, in perchlorates, where our DFT code's match a calculation with all the electrons."}, "notes": ["Sites are numbered by element in the order of the structure's list, and are given only where an element's atoms differ by 0.05 e or more.", "A Bader charge is not an oxidation state: in a salt it's usually smaller, and in an alloy it also counts how the atoms share the space.", "Our own script averages the atoms' charges, and gives any maximum of the density on a bond between two like atoms of a non-metal or metalloid to those atoms.", "The remaining notes are on the crystal's structure and ground state.", "In our tests on oxides, the gap in r²SCAN with a U missed measured ones by 0.5 eV on average, and was about as often too wide as too narrow.", "r²SCAN+U can choose the wrong magnetic order, or give one to a crystal that really has none."], "structure": {"cell": {"a": 5.401, "b": 5.437, "c": 7.622, "alpha": 89.92, "beta": 89.95, "gamma": 89.36}, "sites": [["Ca", "1a", 0, 0, 0], ["Ca", "1a", 0.0176, 0.9307, 0.5034], ["Ca", "1a", 0.5019, 0.426, 0.5044], ["La", "1a", 0.514, 0.491, 0.001], ["Cr", "1a", 0.0101, 0.4631, 0.2561], ["Cr", "1a", 0.5082, 0.9653, 0.7498], ["Ti", "1a", 0.009, 0.4658, 0.7446], ["Ti", "1a", 0.5108, 0.9622, 0.259], ["O", "1a", 0.0683, 0.4437, 0.0066], ["O", "1a", 0.2221, 0.1826, 0.7113], ["O", "1a", 0.2219, 0.1883, 0.2934], ["O", "1a", 0.2947, 0.6746, 0.7179], ["O", "1a", 0.2978, 0.6783, 0.2889], ["O", "1a", 0.4354, 0.9631, 0.0044], ["O", "1a", 0.5826, 0.9745, 0.5009], ["O", "1a", 0.7251, 0.2516, 0.7807], ["O", "1a", 0.7268, 0.2468, 0.2205], ["O", "1a", 0.7977, 0.7449, 0.2105], ["O", "1a", 0.7951, 0.7487, 0.7941], ["O", "1a", 0.935, 0.4899, 0.4967]], "relaxed_in": "r²SCAN+U (U = 1 eV on Cr and 1.4 eV on Ti)", "starting_structure": "a calculated one from the Materials Project"}, "values": {"mean_charges_e": {"Ca": 1.61, "La": 2.14, "Cr": 1.99, "Ti": 2.36, "O": -1.3}, "charges_of_unlike_sites_e": {"Cr1": 2.06, "Cr2": 1.92, "O1": -1.3, "O2": -1.31, "O3": -1.28, "O4": -1.33, "O5": -1.32, "O6": -1.33, "O7": -1.29, "O8": -1.33, "O9": -1.31, "O10": -1.29, "O11": -1.31, "O12": -1.27}, "mean_basin_volumes_Å3": {"Ca": 11.4, "La": 16.6, "Cr": 7.0, "Ti": 6.6, "O": 12.1}}, "ground_state": {"method": "r²SCAN+U", "program": "our DFT code", "energy_above_hull_meV_per_atom": 14, "magnetic_order": "antiferromagnetic"}, "run_times": {"this_property": ["Our DFT code, r²SCAN+U single point with Bader charges (40 atoms, 200 k-points, spin-polarised): 6.8 min on 16 vCPUs (AMD EPYC)."]}}